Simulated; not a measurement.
{"fragment": "AlI", "formula": "AlI", "face": "IrAl(110)", "about": "Part of a network of reactions for the thermal atomic layer deposition of IrAl on itself. The slab was cut from the crystal at rev-vdW-DF2's lattice (a = 3.006 Å), and is 6.5 Å thick, with its lowest 50% of atoms held and Al and Ir outermost. In rev-vdW-DF2 it had the lowest surface energy, by only 1 to 3%, of 8 endings of 5 low-index faces that aren't polar, each in its smallest cell, at chemical potentials midway between those of the film's equilibria with its two neighbouring solids. In rev-vdW-DF2's tests of this slab with Cl, CO and an adatom, a finer k-mesh than the energies' moved an energy of adsorption by up to 0.04 eV (2.2%), a wider cell (where the site was the same) by 0.02 eV (1.0%), and more held layers by 0.08 eV (4.1%), where the percentages are of those energies' mean size.", "method": "Plane-wave PAW DFT. rev-vdW-DF2 made the structures and vibrations, from starts that learned potentials proposed, and r²SCAN+rVV10, optB88-vdW and RPBE are single points on those structures. optB88-vdW is close kin to rev-vdW-DF2, so their agreement shows little, and RPBE has no dispersion, so it binds large fragments too weakly. A star marks what is adsorbed. Each fragment is alone in its cell on a clean face, where a film that grows is crowded and rough. Energies are electronic, with no zero-point energy unless they say so. The slab is Al32Ir32, with its lowest 32 atoms held, in a cell of 1.02 nm² by 25 Å, with a dipole correction. Its k-mesh is 2×2 shifted for structures and 3×3 for energies, which are extrapolated from a Gaussian smearing of 0.2 eV. Each energy had a search for lower electronic states. rev-vdW-DF2's also tested for a magnet, and the other methods have spin only where it found one. Free molecules and solids were relaxed in rev-vdW-DF2 too, in cells and meshes of their own, and each method has one cutoff for them and the slab. Atoms count as bonded within 1.22 times the sum of their covalent radii plus 0.1 Å, and hollows of different stacking aren't told apart. Wavenumbers are with the slab held still, so by the reduced mass the stretch of a bond to one of its atoms is too low, by up to about half where that atom is much the lighter.", "search": "The learned potential PET-MAD relaxed 40 starts, which were made by docking it at random sites. It then tried 16 changes to the lowest. Another learned potential relaxed 48 more starts. DFT relaxed 2 of the proposed structures.", "known_errors": ["Against 9 binding energies of H, O and small molecules on Ru, Rh and Ir, derived from measurements, the mean absolute error was 0.33 eV (29% of the mean size) in rev-vdW-DF2, 0.49 (43%) in r²SCAN+rVV10, 0.33 (29%) in optB88-vdW and 0.29 (25%) in RPBE. In rev-vdW-DF2, all of them were too strong. RPBE's error is mostly that of NH₃ and two alkanes, which it binds too weakly or not at all. In rev-vdW-DF2, 7 differences between them of over 0.2 eV (0.61 on average) were 25% off, and 100% had the right sign. So rev-vdW-DF2 missed our pass mark (0.2 eV and 25%, with differences under 50% off and 85% right in sign). Trends between faces are barely tested. No measured case had a halogen, a precursor or a large ligand, or was on Mo or a compound.", "In all 26 whole reactions that were checked against tabulated enthalpies (of metal halides, carbonyls and RuO₄), all four methods put the way from the gaseous precursor to the film too far uphill, by a mean 1.6 to 1.9 eV a molecule (47% to 57% of the mean size). Their spread doesn't show this error, and how it's shared among the steps is unknown.", "A random 75 early fragments were searched again, about three times as hard and from another seed. In rev-vdW-DF2 that found a state over 0.1 eV lower (3% of a mean formation energy) in 6 of them, by at most 0.8 eV. The larger ones among them had had about 50 to 65 starts on PET-MAD, where later ones have 112."], "first_starts_that_became_something_else_on_PET-MAD": {"Al* + I*": 14}, "adsorption_energy_eV": {"reaction": "AlI(g) → AlI*", "rev-vdW-DF2": -3.4, "r²SCAN+rVV10": -3.99, "optB88-vdW": -3.32, "RPBE": -3.0, "range": "0.99 eV, 29% of their mean size (0.67 eV without RPBE)", "signs": "agree"}, "formation_energy_eV": {"reaction": "Al(solid) + HI(g) → AlI* + 0.5 H2(g)", "rev-vdW-DF2": -2.9, "r²SCAN+rVV10": -3.14, "optB88-vdW": -3.01, "RPBE": -2.6, "range": "0.54 eV, 19% of their mean size (0.24 eV without RPBE)", "signs": "agree"}, "desorption": {"about": "Whole, by detailed balance with an ideal gas, assuming that every collision sticks with no barrier, on 15 sites a nm². It may react sooner. The adsorbate's atoms vibrate harmonically on a rigid slab, with imaginary modes and those under 50 cm⁻¹ raised to that, which understates the entropy of what is loosely bound.", "°C": [200, 300, 400], "rev-vdW-DF2_zero_point_change_on_adsorbing_eV": 0.05, "free_energy_of_adsorption_at_10_Pa_eV": {"rev-vdW-DF2": [-2.14, -1.89, -1.64], "r²SCAN+rVV10": [-2.74, -2.49, -2.24], "optB88-vdW": [-2.07, -1.82, -1.57], "RPBE": [-1.74, -1.49, -1.24]}, "log10_rate_constant_per_s": {"rev-vdW-DF2": [-19.0, -12.8, -8.5], "r²SCAN+rVV10": [-25.3, -18.1, -13.0], "optB88-vdW": [-18.2, -12.2, -8.0], "RPBE": [-14.8, -9.4, -5.6], "range": [10.5, 8.7, 7.4], "range_without_RPBE": [7.1, 5.9, 5.0]}}, "in_rev-vdW-DF2": {"bonded": "Al to 2 Al and 2 Ir", "bonds_to_the_slab_Å": {"Al1–Ir(s)": [2.45, 2.45], "Al1–Al(s)": [2.89, 2.9]}, "own_bonds_Å": {"Al1–I2": 2.48}, "bader_charge_e": 1.1, "bader_charges_e": {"Al1": 1.8, "I2": -0.69}, "work_function_eV": {"clean": 5.22, "with_it": 5.3}, "d_band_centre_of_the_bonded_atoms_when_clean_eV": -1.69, "largest_move_of_a_slab_atom_Å": 0.12, "wavenumbers_cm-1": "16 24 106 163 193 462", "poses_and_their_eV_above_it_on_the_structures_mesh": [["Al to 2 Al and 2 Ir", 0.0], ["Al to 2 Al and 2 Ir; I to 1 Ir", 0.76]], "structure_Å": "Al1 0.00 0.00 1.78; I2 -0.01 -0.02 4.26; Al(s) 1.80 -1.27 -0.09; Al(s) -1.80 1.28 -0.09; Ir(s) 0.86 1.22 -0.16; Ir(s) -0.86 -1.22 -0.16"}, "run_times": ["a search for a fragment's poses with the learned potential PET-MAD (66 atoms): 81 s on 16 vCPUs (AMD EPYC).", "relaxations with a learned potential, and not DFT (66 atoms): 6 s on one shared H100.", "rev-vdW-DF2 relaxation of a slab, 3 runs (64 to 66 atoms): 18 to 38 s each on 16 vCPUs (AMD EPYC).", "rev-vdW-DF2 single point on a slab, with a search for lower electronic states, 3 runs (64 to 66 atoms): 13 to 257 s each on 16 vCPUs (AMD EPYC, Intel Xeon).", "r²SCAN+rVV10 single point on a slab, with a search for lower electronic states, 2 runs (64 to 66 atoms): 79 to 381 s each on 16 vCPUs (AMD EPYC, Intel Xeon).", "optB88-vdW single point on a slab, with a search for lower electronic states, 2 runs (64 to 66 atoms): 30 to 49 s each on 16 vCPUs (AMD EPYC).", "RPBE single point on a slab, with a search for lower electronic states, 2 runs (64 to 66 atoms): 19 to 31 s each on 16 vCPUs (AMD EPYC).", "rev-vdW-DF2 force constants of an adsorbate by finite differences in the DFT code (66 atoms): 984 s on 16 vCPUs (Intel Xeon)."]}